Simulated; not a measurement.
{"formula": "In2ZrI4Cl2", "space_group": "C2/m", "property": "orbital make-up of the electronic states", "method": {"name": "r²SCAN+rVV10, with Löwdin's projections of the states", "program": "our DFT code", "known_error": "In our tests on 61 crystals, our DFT code and VASP agreed within 0.05 eV on a centre and 1 point on a share nine times in ten, but another choice of orbitals often changes a share by 10 to 60% of itself, and typically moves a centre by 0.1 eV, or by 0.3 for an early metal's d and 0.7 for a metal's p."}, "notes": ["Our DFT code projects the states on free atoms' orbitals, made orthogonal by Löwdin's method, and our own script averages over energy, so counts and shares are approximate.", "A shell's centre is the mean energy of the middle 80% of its filled states, over all its element's atoms, and its marks are the means around their 10% and 90% points. Its count includes its share of the bonds, so a formally empty shell has one too.", "Energies are from the valence-band top, and states are counted down to −17 eV. A shell may have gaps between its marks, so its centre is a mean and needn't be a level. Weight in a distant band can pull a mark far out, and the centre too.", "The shares of the highest filled and the lowest empty state are means over any states that are degenerate with them. Those within 0.3 eV can differ, since a flatter band nearby can outweigh that state.", "The rest of the states lies in shells that aren't named, such as most elements' outer s, or in no orbital, as between the atoms. Most metals' empty p shells aren't projected on, so their neighbours' counts and shares take in part of that weight.", "These states are calculated without spin–orbit coupling, which would split I 5p and In 5p.", "The remaining notes are on the crystal's structure and ground state.", "The gap of a halide in r²SCAN+rVV10 is typically 25 to 35% too narrow, by our tests."], "caution": "The crystal's structure or ground state is in some doubt; see the notes after the results.", "values": {"filled_shells": {"In 5s": {"electrons_per_atom": 2.0, "centre_eV": -2.47, "lower_mark_eV": -4.4, "upper_mark_eV": -0.2}, "In 5p": {"electrons_per_atom": 0.9, "centre_eV": null, "lower_mark_eV": null, "upper_mark_eV": -0.6}, "Zr 4d": {"electrons_per_atom": 2.6, "centre_eV": null, "lower_mark_eV": null, "upper_mark_eV": -1.3}, "I 5p": {"electrons_per_atom": 5.2, "centre_eV": -1.73, "lower_mark_eV": -3.5, "upper_mark_eV": -0.5}, "Cl 3p": {"electrons_per_atom": 5.4, "centre_eV": -2.79, "lower_mark_eV": -4.2, "upper_mark_eV": -1.2}}, "shares_within_0.3_eV_of_the_valence_band_top_percent": {"I 5p": 59, "In 5s": 31, "In 5p": 4, "Cl 3p": 3, "Zr 4d": 2, "the rest": 1}, "shares_within_0.3_eV_of_the_conduction_band_bottom_percent": {"Zr 4d": 80, "I 5p": 9, "In 5p": 8, "the rest": 3}, "shares_of_the_highest_filled_state_percent": {"I 5p": 59, "In 5s": 33, "In 5p": 5, "Cl 3p": 2, "the rest": 1}, "shares_of_the_lowest_empty_state_percent": {"Zr 4d": 81, "In 5p": 11, "I 5p": 4, "the rest": 3}}, "structure": {"cell": {"a": 12.522, "b": 8.043, "c": 6.285, "beta": 96.97}, "sites": [["In", "4i", 0.3274, 0, 0.7689], ["Zr", "2a", 0, 0, 0], ["I", "8j", 0.1085, 0.2542, 0.784], ["Cl", "4i", 0.1464, 0, 0.2891]], "relaxed_in": "r²SCAN+rVV10", "starting_structure": "a calculated one from the Alexandria database"}, "ground_state": {"method": "r²SCAN+rVV10", "program": "our DFT code", "energy_above_hull_meV_per_atom": 28, "magnetic_order": "none"}, "notes_on_the_results": {"notes": ["Part of In 5p lies far down, among the s bands, which pull its lower mark down to −12.2 eV, and can pull its centre too, which comes out at −3.66 eV, so neither is given as a value.", "Part of Zr 4d lies far down, among the s bands, which pull its lower mark down to −9.5 eV, and can pull its centre too, which comes out at −3.14 eV, so neither is given as a value.", "The remaining notes are on the crystal's structure and ground state.", "The crystal's relaxation moved far from the starting structure."]}, "run_times": {"this_property": ["Our DFT code, r²SCAN+rVV10 single point with density of states (9 atoms, 4×4×4 k-mesh, 576-point k-mesh for the density of states): 38 s on 16 vCPUs (Intel Xeon)."]}}